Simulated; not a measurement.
{"material": "amorphous Sc₀.₉Mg₀.₁O₁.₂₄N₀.₁₄ on GaP", "family": "amorphous insulators on silicon, germanium and other cubic channels", "design": {"channel": "GaP", "host": "Sc", "guest": "Mg", "share": 0.1, "nitrogen": 0.1}, "what": "one periodic stack of amorphous Sc₀.₉Mg₀.₁O₁.₂₄N₀.₁₄ and GaP(001), with two interfaces", "formula": "Ga48Mg5Sc48N8O77P40", "method": "A stack is periodic, with two abrupt interfaces on GaP(001), and has no native oxide, interlayer, hydrogen or fixed charge. Both of the channel's faces end in Ga. The insulator has just enough extra anions to take the electrons of the faces' cut bonds. The insulator was melted and quenched between the faces by the learned potential PET-MAD, with every mass set to 25 u, under restraints that keep the channel whole, its back bonds free of anions, the anions apart and the film unpolarised. Then r²SCAN relaxed it for up to about eight steps at one k-point, with the channel's inner planes held, and lined up the two sides by the potentials at their atoms. The insulator's edges are medians over 6 cells of the glass alone, which PET-MAD quenched and r²SCAN relaxed. They are from PBE0 with 1/ε∞ of exact exchange, in one snapshot of PET-MAD's zero-point and 300 K vibrations. The channel's edges are HSE06's at r²SCAN's lattice, with the valence edge raised as spin–orbit coupling raises r²SCAN's. The code is our DFT code, but for the channel's lattice and spin–orbit shift and the glass's ε∞, which are VASP's.", "check_against_measurements": {"summary": "This method failed its check, against internal photoemission from one group on 12 channels and photoemission from seven groups on silicon. Between channels, a change in the insulator's conduction edge over the channel's valence edge was 0.68 eV off (root mean square), where 0.5 was allowed and predicting no change gives 0.70. A change of insulator was 0.69 eV off for electrons, against 0.64, and 0.87 for holes, against 0.92. Without silica, both were about twice as far off as predicting no change. Against internal photoemission, the conduction edges of insulators other than silica lay 0.5 eV too low on silicon, on average, and 0.5 eV too high on germanium. Barriers for holes were 0.7 eV too high on average, and Al₂O₃'s and HfO₂'s on silicon 0.9 to 2.3 eV too high. Nine of the alloy channels weren't compared, SiGe among them. The channel's gap, which the barrier for electrons subtracts, is unchecked, as are the density, the permittivity and the bonds.", "properties": {}}, "caveats": ["The potential feels no long-range field, and it sets where the ions near the interface end up, and so the interface's dipole. Melting eight pairs again in r²SCAN moved their mean barriers by up to 0.7 eV, and the standard errors leave that out.", "A stack has a gap if r²SCAN gives it over 0.3 eV at its one k-point. The others are averaged in, and the mean is unsound if they are the majority.", "By our own rule, a cell is partly crystallised if its cations' strongest Bragg peak is over half a perfect crystal's. Glassy ones have 0.15 to 0.4 of it, and some lie between.", "The hybrid's gaps of these glasses can miss those of real films by about 2 eV either way. Silica's is 9.9 eV against a measured 8.9 (Afanas'ev and Stesmans, 2000)."], "this_stack": {"electron_barrier_ev": 1.199, "hole_barrier_ev": 1.372, "r2scan_gap_at_one_k_point_ev": 1.607}, "mean_of_all_stacks": {"electron_barrier_ev": 1.197, "hole_barrier_ev": 1.375, "percent_with_a_gap": 100.0}, "partly_crystallised": false, "strongest_bragg_peak_of_the_cations": 0.429, "mean_atom_of_the_channel_faces": {"bonds_to_insulator_anions": 1.875, "bonds_to_insulator_cations": 0.125, "bonds_along_the_face": 0.0, "share_with_under_four_bonds": 0.188}, "largest_force_left_ev_angstrom": 0.039, "quench_ps": 13.8, "structure_from_learned_potential": {"lattice_angstrom": [[10.9, 0.0, 0.0], [0.0, 10.9, 0.0], [0.0, 0.0, 30.888]], "sites_fractional": [["Ga", 0.9843, 0.9688, 0.438], ["Ga", 0.2577, 0.2563, 0.4454], ["Ga", 0.024, 0.5208, 0.4502], ["Ga", 0.2791, 0.6737, 0.4654], ["Ga", 0.531, 0.9919, 0.4496], ["Ga", 0.721, 0.2008, 0.4396], ["Ga", 0.4865, 0.4615, 0.4416], ["Ga", 0.78, 0.7524, 0.44], ["P", 0.1213, 0.3724, 0.4012], ["P", 0.377, 0.1123, 0.4045], ["P", 0.1374, 0.8632, 0.4011], ["P", 0.3805, 0.6152, 0.4014], ["P", 0.626, 0.3588, 0.3979], ["P", 0.8706, 0.1115, 0.3954], ["P", 0.6327, 0.867, 0.3993], ["P", 0.8872, 0.615, 0.3978], ["Ga", 0.9971, 0.2487, 0.3541], ["Ga", 0.2447, 0.9969, 0.3563], ["Ga", 0.0074, 0.7542, 0.3546], ["Ga", 0.2467, 0.4973, 0.3546], ["Ga", 0.4924, 0.2402, 0.3545], ["Ga", 0.7457, 0.9947, 0.351], ["Ga", 0.4992, 0.7491, 0.3547], ["Ga", 0.7508, 0.4968, 0.3546], ["P", 0.125, 0.125, 0.3088], ["P", 0.375, 0.375, 0.3088], ["P", 0.125, 0.625, 0.3088], ["P", 0.375, 0.875, 0.3088], ["P", 0.625, 0.125, 0.3088], ["P", 0.875, 0.375, 0.3088], ["P", 0.625, 0.625, 0.3088], ["P", 0.875, 0.875, 0.3088], ["Ga", 0.0, 0.0, 0.2647], ["Ga", 0.25, 0.25, 0.2647], ["Ga", 0.0, 0.5, 0.2647], ["Ga", 0.25, 0.75, 0.2647], ["Ga", 0.5, 0.0, 0.2647], ["Ga", 0.75, 0.25, 0.2647], ["Ga", 0.5, 0.5, 0.2647], ["Ga", 0.75, 0.75, 0.2647], ["P", 0.125, 0.375, 0.2206], ["P", 0.375, 0.125, 0.2206], ["P", 0.125, 0.875, 0.2206], ["P", 0.375, 0.625, 0.2206], ["P", 0.625, 0.375, 0.2206], ["P", 0.875, 0.125, 0.2206], ["P", 0.625, 0.875, 0.2206], ["P", 0.875, 0.625, 0.2206], ["Ga", 0.0, 0.25, 0.1764], ["Ga", 0.25, 0.0, 0.1764], ["Ga", 0.0, 0.75, 0.1764], ["Ga", 0.25, 0.5, 0.1764], ["Ga", 0.5, 0.25, 0.1764], ["Ga", 0.75, 0.0, 0.1764], ["Ga", 0.5, 0.75, 0.1764], ["Ga", 0.75, 0.5, 0.1764], ["P", 0.125, 0.125, 0.1323], ["P", 0.375, 0.375, 0.1323], ["P", 0.125, 0.625, 0.1323], ["P", 0.375, 0.875, 0.1323], ["P", 0.625, 0.125, 0.1323], ["P", 0.875, 0.375, 0.1323], ["P", 0.625, 0.625, 0.1323], ["P", 0.875, 0.875, 0.1323], ["Ga", 0.997, 0.0008, 0.0863], ["Ga", 0.2565, 0.248, 0.089], ["Ga", 0.9959, 0.4998, 0.0891], ["Ga", 0.249, 0.7511, 0.0899], ["Ga", 0.5076, 0.0021, 0.0855], ["Ga", 0.7531, 0.2471, 0.0851], ["Ga", 0.4964, 0.5002, 0.088], ["Ga", 0.7468, 0.7566, 0.0882], ["P", 0.1279, 0.3723, 0.0468], ["P", 0.3863, 0.1328, 0.0411], ["P", 0.1265, 0.8713, 0.046], ["P", 0.3653, 0.6252, 0.0436], ["P", 0.6254, 0.381, 0.0428], ["P", 0.8764, 0.12, 0.0357], ["P", 0.6331, 0.8803, 0.0372], ["P", 0.8784, 0.6373, 0.0464], ["Ga", 0.0412, 0.2249, 0.001], ["Ga", 0.2581, 0.9916, 0.0058], ["Ga", 0.0151, 0.7429, 0.9979], ["Ga", 0.1954, 0.5401, 0.0066], ["Ga", 0.4907, 0.2769, 0.995], ["Ga", 0.7863, 0.9655, 0.9856], ["Ga", 0.4866, 0.7581, 0.0017], ["Ga", 0.7297, 0.5438, 0.0064], ["O", 0.1165, 0.4587, 0.7727], ["Sc", 0.9945, 0.2711, 0.5002], ["O", 0.5305, 0.9964, 0.5924], ["O", 0.1974, 0.9346, 0.7488], ["Sc", 0.3164, 0.8525, 0.7088], ["O", 0.8914, 0.3805, 0.8754], ["O", 0.9639, 0.2874, 0.8013], ["O", 0.0741, 0.5419, 0.8799], ["Sc", 0.0428, 0.2827, 0.7402], ["O", 0.8034, 0.0629, 0.8272], ["O", 0.1844, 0.9264, 0.6648], ["Sc", 0.2687, 0.3639, 0.8015], ["O", 0.2355, 0.4508, 0.5788], ["O", 0.3655, 0.8729, 0.9771], ["O", 0.7396, 0.445, 0.5582], ["Sc", 0.6022, 0.4879, 0.9317], ["Sc", 0.6525, 0.5509, 0.6134], ["Sc", 0.3058, 0.038, 0.6257], ["N", 0.9805, 0.4608, 0.5056], ["O", 0.115, 0.7183, 0.8119], ["N", 0.0887, 0.608, 0.9677], ["O", 0.4342, 0.9559, 0.6715], ["O", 0.3114, 0.0218, 0.5589], ["O", 0.3606, 0.4347, 0.7498], ["Sc", 0.5512, 0.0498, 0.7136], ["Sc", 0.8187, 0.0428, 0.7629], ["O", 0.9489, 0.8037, 0.8669], ["Sc", 0.0469, 0.9491, 0.7121], ["O", 0.5709, 0.1408, 0.8524], ["Sc", 0.6928, 0.0564, 0.6193], ["Sc", 0.3285, 0.2927, 0.7076], ["Sc", 0.9856, 0.4655, 0.8231], ["O", 0.6312, 0.7226, 0.5769], ["O", 0.2167, 0.2177, 0.763], ["Sc", 0.8969, 0.2081, 0.8522], ["O", 0.906, 0.6828, 0.5568], ["O", 0.9438, 0.8716, 0.6555], ["Sc", 0.5556, 0.7193, 0.5158], ["O", 0.3089, 0.5279, 0.8348], ["O", 0.5214, 0.6465, 0.6539], ["O", 0.2375, 0.3043, 0.8756], ["O", 0.9902, 0.4242, 0.6104], ["O", 0.4871, 0.6698, 0.8], ["O", 0.1431, 0.6984, 0.5657], ["O", 0.8677, 0.4103, 0.7125], ["O", 0.3198, 0.767, 0.865], ["O", 0.5522, 0.4701, 0.4977], ["O", 0.0593, 0.9197, 0.5751], ["O", 0.6506, 0.8411, 0.8299], ["Sc", 0.3847, 0.4406, 0.5318], ["Sc", 0.5186, 0.2894, 0.6138], ["N", 0.1489, 0.3481, 0.6889], ["O", 0.7832, 0.4834, 0.9532], ["Sc", 0.5889, 0.8073, 0.7709], ["O", 0.6888, 0.1921, 0.5698], ["O", 0.6083, 0.4249, 0.7153], ["Mg", 0.238, 0.4746, 0.8883], ["N", 0.4854, 0.3328, 0.9396], ["Sc", 0.0651, 0.5304, 0.5608], ["Sc", 0.3543, 0.5863, 0.6176], ["Sc", 0.9589, 0.4621, 0.9278], ["O", 0.4885, 0.8975, 0.502], ["O", 0.8423, 0.1689, 0.6422], ["Sc", 0.4795, 0.5527, 0.7115], ["Sc", 0.4288, 0.2283, 0.8842], ["Sc", 0.5139, 0.8256, 0.6267], ["Sc", 0.0293, 0.7907, 0.5191], ["O", 0.8126, 0.968, 0.5759], ["O", 0.5889, 0.6253, 0.9785], ["O", 0.9792, 0.0632, 0.4886], ["O", 0.8028, 0.6457, 0.6464], ["Sc", 0.5794, 0.2462, 0.7936], ["Sc", 0.9741, 0.0555, 0.6108], ["Sc", 0.1394, 0.0541, 0.5316], ["Sc", 0.1655, 0.3162, 0.6248], ["O", 0.4475, 0.1704, 0.7464], ["O", 0.4433, 0.9181, 0.7562], ["Mg", 0.8171, 0.5611, 0.5189], ["O", 0.3464, 0.4855, 0.671], ["O", 0.8749, 0.5881, 0.7962], ["Sc", 0.8088, 0.7885, 0.5989], ["Sc", 0.8408, 0.309, 0.594], ["O", 0.4858, 0.4742, 0.591], ["Sc", 0.9618, 0.9366, 0.9101], ["O", 0.6897, 0.9306, 0.7336], ["O", 0.5521, 0.5721, 0.8808], ["O", 0.8973, 0.8447, 0.4701], ["O", 0.9689, 0.1057, 0.7299], ["O", 0.0135, 0.1043, 0.8863], ["Sc", 0.5154, 0.7435, 0.8626], ["Sc", 0.7281, 0.2878, 0.6902], ["Sc", 0.6616, 0.9902, 0.871], ["O", 0.8035, 0.2653, 0.4887], ["Sc", 0.9397, 0.7566, 0.8036], ["O", 0.4676, 0.2636, 0.549], ["O", 0.774, 0.0041, 0.9264], ["O", 0.1147, 0.6528, 0.4744], ["Sc", 0.1165, 0.787, 0.6261], ["O", 0.0444, 0.3109, 0.9488], ["O", 0.6911, 0.8798, 0.6476], ["N", 0.3727, 0.6556, 0.5168], ["O", 0.3483, 0.3863, 0.4683], ["O", 0.7068, 0.6705, 0.4849], ["O", 0.0956, 0.6313, 0.6674], ["Sc", 0.4859, 0.0692, 0.5374], ["Mg", 0.9404, 0.522, 0.6625], ["Sc", 0.745, 0.5038, 0.7544], ["O", 0.1417, 0.879, 0.9159], ["O", 0.1767, 0.2101, 0.4958], ["O", 0.3561, 0.2287, 0.6423], ["O", 0.3213, 0.0878, 0.9044], ["N", 0.6218, 0.1117, 0.4816], ["N", 0.3299, 0.7812, 0.6137], ["Mg", 0.3125, 0.0612, 0.7678], ["O", 0.5195, 0.8913, 0.9005], ["Sc", 0.7872, 0.7964, 0.6955], ["O", 0.656, 0.412, 0.8013], ["Sc", 0.2957, 0.8158, 0.5475], ["Sc", 0.1569, 0.1783, 0.9143], ["Sc", 0.3341, 0.9079, 0.9123], ["Sc", 0.2954, 0.6799, 0.8001], ["Sc", 0.1929, 0.5267, 0.7117], ["O", 0.1534, 0.1073, 0.9779], ["O", 0.3137, 0.677, 0.7319], ["O", 0.9163, 0.8582, 0.9703], ["Sc", 0.6431, 0.3196, 0.5211], ["Sc", 0.1224, 0.7307, 0.8776], ["O", 0.6876, 0.3777, 0.6345], ["O", 0.6789, 0.6757, 0.7346], ["O", 0.9143, 0.8596, 0.7493], ["O", 0.6973, 0.1738, 0.7452], ["Mg", 0.5029, 0.4949, 0.8244], ["O", 0.4377, 0.3218, 0.8273], ["O", 0.1785, 0.8888, 0.5027], ["N", 0.9553, 0.1877, 0.5585], ["O", 0.5965, 0.1649, 0.6621], ["Sc", 0.8157, 0.0858, 0.5247], ["O", 0.143, 0.1345, 0.616]]}, "structure_after_r2scan": {"lattice_angstrom": [[10.9, 0.0, 0.0], [0.0, 10.9, 0.0], [0.0, 0.0, 30.888]], "sites_fractional": [["Ga", 0.9842, 0.9749, 0.4378], ["Ga", 0.257, 0.2612, 0.4449], ["Ga", 0.0221, 0.5271, 0.4493], ["Ga", 0.2716, 0.6878, 0.4619], ["Ga", 0.5282, 0.9946, 0.4491], ["Ga", 0.7192, 0.2049, 0.4391], ["Ga", 0.4856, 0.4684, 0.4408], ["Ga", 0.7789, 0.7586, 0.4387], ["P", 0.1204, 0.3762, 0.4006], ["P", 0.376, 0.1149, 0.4043], ["P", 0.1382, 0.8666, 0.401], ["P", 0.3793, 0.6182, 0.4001], ["P", 0.6251, 0.3624, 0.3976], ["P", 0.8697, 0.115, 0.3949], ["P", 0.6309, 0.8704, 0.3985], ["P", 0.8856, 0.6186, 0.3969], ["Ga", 0.9979, 0.25, 0.3541], ["Ga", 0.2462, 0.9978, 0.3559], ["Ga", 0.0083, 0.755, 0.3546], ["Ga", 0.2476, 0.498, 0.3543], ["Ga", 0.493, 0.2416, 0.3548], ["Ga", 0.7464, 0.996, 0.351], ["Ga", 0.4993, 0.7492, 0.3544], ["Ga", 0.7509, 0.4977, 0.3545], ["P", 0.125, 0.125, 0.3088], ["P", 0.375, 0.375, 0.3088], ["P", 0.125, 0.625, 0.3088], ["P", 0.375, 0.875, 0.3088], ["P", 0.625, 0.125, 0.3088], ["P", 0.875, 0.375, 0.3088], ["P", 0.625, 0.625, 0.3088], ["P", 0.875, 0.875, 0.3088], ["Ga", 0.0, 0.0, 0.2647], ["Ga", 0.25, 0.25, 0.2647], ["Ga", 0.0, 0.5, 0.2647], ["Ga", 0.25, 0.75, 0.2647], ["Ga", 0.5, 0.0, 0.2647], ["Ga", 0.75, 0.25, 0.2647], ["Ga", 0.5, 0.5, 0.2647], ["Ga", 0.75, 0.75, 0.2647], ["P", 0.125, 0.375, 0.2206], ["P", 0.375, 0.125, 0.2206], ["P", 0.125, 0.875, 0.2206], ["P", 0.375, 0.625, 0.2206], ["P", 0.625, 0.375, 0.2206], ["P", 0.875, 0.125, 0.2206], ["P", 0.625, 0.875, 0.2206], ["P", 0.875, 0.625, 0.2206], ["Ga", 0.0, 0.25, 0.1764], ["Ga", 0.25, 0.0, 0.1764], ["Ga", 0.0, 0.75, 0.1764], ["Ga", 0.25, 0.5, 0.1764], ["Ga", 0.5, 0.25, 0.1764], ["Ga", 0.75, 0.0, 0.1764], ["Ga", 0.5, 0.75, 0.1764], ["Ga", 0.75, 0.5, 0.1764], ["P", 0.125, 0.125, 0.1323], ["P", 0.375, 0.375, 0.1323], ["P", 0.125, 0.625, 0.1323], ["P", 0.375, 0.875, 0.1323], ["P", 0.625, 0.125, 0.1323], ["P", 0.875, 0.375, 0.1323], ["P", 0.625, 0.625, 0.1323], ["P", 0.875, 0.875, 0.1323], ["Ga", 0.9964, 0.0014, 0.0861], ["Ga", 0.2557, 0.2489, 0.0885], ["Ga", 0.9954, 0.5006, 0.0887], ["Ga", 0.2479, 0.752, 0.0896], ["Ga", 0.5064, 0.0038, 0.0851], ["Ga", 0.752, 0.248, 0.0847], ["Ga", 0.4953, 0.5013, 0.0876], ["Ga", 0.7459, 0.7573, 0.0878], ["P", 0.1272, 0.3733, 0.046], ["P", 0.385, 0.1351, 0.0399], ["P", 0.1254, 0.8721, 0.0451], ["P", 0.3641, 0.6269, 0.0429], ["P", 0.6247, 0.3832, 0.042], ["P", 0.8766, 0.1211, 0.035], ["P", 0.6327, 0.8824, 0.0367], ["P", 0.8779, 0.6385, 0.0455], ["Ga", 0.0407, 0.2264, 0.9996], ["Ga", 0.2562, 0.9937, 0.0044], ["Ga", 0.014, 0.7441, 0.9964], ["Ga", 0.1942, 0.5414, 0.0057], ["Ga", 0.4887, 0.2823, 0.9936], ["Ga", 0.7866, 0.9676, 0.9843], ["Ga", 0.484, 0.7621, 0.0011], ["Ga", 0.7271, 0.547, 0.0053], ["O", 0.1127, 0.4668, 0.7713], ["Sc", 0.9917, 0.2785, 0.4988], ["O", 0.5271, 0.008, 0.5915], ["O", 0.1949, 0.9472, 0.7476], ["Sc", 0.3136, 0.865, 0.7079], ["O", 0.8896, 0.388, 0.8742], ["O", 0.9597, 0.2956, 0.7999], ["O", 0.0702, 0.551, 0.8781], ["Sc", 0.0405, 0.2926, 0.739], ["O", 0.7988, 0.0741, 0.8255], ["O", 0.1828, 0.9377, 0.6631], ["Sc", 0.2648, 0.3732, 0.8003], ["O", 0.234, 0.4611, 0.5773], ["O", 0.3641, 0.8763, 0.9752], ["O", 0.7378, 0.455, 0.5568], ["Sc", 0.5993, 0.4945, 0.9309], ["Sc", 0.6493, 0.5613, 0.6129], ["Sc", 0.3052, 0.0465, 0.6236], ["N", 0.9799, 0.4681, 0.5049], ["O", 0.1123, 0.7274, 0.8091], ["N", 0.0868, 0.6077, 0.9665], ["O", 0.4324, 0.9654, 0.6702], ["O", 0.3104, 0.031, 0.5567], ["O", 0.3559, 0.4463, 0.7485], ["Sc", 0.5485, 0.0604, 0.7123], ["Sc", 0.8162, 0.0542, 0.7613], ["O", 0.9477, 0.8139, 0.8646], ["Sc", 0.0444, 0.9591, 0.7108], ["O", 0.5668, 0.1484, 0.8508], ["Sc", 0.6902, 0.0672, 0.6181], ["Sc", 0.3272, 0.3034, 0.7065], ["Sc", 0.9809, 0.4738, 0.8219], ["O", 0.6295, 0.7315, 0.5756], ["O", 0.2141, 0.2283, 0.761], ["Sc", 0.8953, 0.2157, 0.8512], ["O", 0.9049, 0.6909, 0.5556], ["O", 0.9413, 0.8835, 0.6542], ["Sc", 0.5527, 0.7201, 0.5143], ["O", 0.3058, 0.5368, 0.8334], ["O", 0.5166, 0.6565, 0.652], ["O", 0.2335, 0.3125, 0.8735], ["O", 0.9884, 0.4322, 0.609], ["O", 0.4858, 0.6782, 0.7982], ["O", 0.1428, 0.7082, 0.5634], ["O", 0.8645, 0.4209, 0.7106], ["O", 0.3186, 0.7772, 0.8619], ["O", 0.5499, 0.483, 0.497], ["O", 0.0538, 0.9274, 0.5739], ["O", 0.6496, 0.8498, 0.8284], ["Sc", 0.381, 0.4491, 0.5303], ["Sc", 0.515, 0.2996, 0.6122], ["N", 0.1464, 0.358, 0.6874], ["O", 0.7808, 0.4896, 0.9516], ["Sc", 0.5865, 0.8175, 0.7695], ["O", 0.6877, 0.2015, 0.5681], ["O", 0.605, 0.4369, 0.7125], ["Mg", 0.2333, 0.4827, 0.8869], ["N", 0.4822, 0.3389, 0.9382], ["Sc", 0.0626, 0.5408, 0.5602], ["Sc", 0.351, 0.5952, 0.6165], ["Sc", 0.9567, 0.4677, 0.9272], ["O", 0.4846, 0.901, 0.5015], ["O", 0.8389, 0.1794, 0.6408], ["Sc", 0.4763, 0.5653, 0.7104], ["Sc", 0.4247, 0.2357, 0.8823], ["Sc", 0.5118, 0.8355, 0.6251], ["Sc", 0.0272, 0.7994, 0.518], ["O", 0.8096, 0.9776, 0.575], ["O", 0.5865, 0.6304, 0.9773], ["O", 0.9767, 0.0713, 0.4876], ["O", 0.8014, 0.6562, 0.645], ["Sc", 0.5773, 0.254, 0.7926], ["Sc", 0.971, 0.0643, 0.6102], ["Sc", 0.1357, 0.0646, 0.5322], ["Sc", 0.1654, 0.3253, 0.6232], ["O", 0.4448, 0.1818, 0.7449], ["O", 0.441, 0.9299, 0.7551], ["Mg", 0.8172, 0.57, 0.5179], ["O", 0.3448, 0.4932, 0.6698], ["O", 0.8722, 0.5974, 0.7938], ["Sc", 0.8061, 0.7978, 0.5974], ["Sc", 0.8389, 0.318, 0.593], ["O", 0.4831, 0.4857, 0.5888], ["Sc", 0.962, 0.9433, 0.9093], ["O", 0.6872, 0.9412, 0.7321], ["O", 0.5467, 0.5785, 0.88], ["O", 0.8958, 0.8514, 0.4685], ["O", 0.9659, 0.1162, 0.7277], ["O", 0.0127, 0.1099, 0.8842], ["Sc", 0.515, 0.7509, 0.861], ["Sc", 0.7244, 0.2989, 0.6887], ["Sc", 0.6599, 0.9982, 0.8698], ["O", 0.8007, 0.2745, 0.4873], ["Sc", 0.9367, 0.766, 0.8016], ["O", 0.4671, 0.2731, 0.5474], ["O", 0.774, 0.0083, 0.9252], ["O", 0.1082, 0.6625, 0.4717], ["Sc", 0.117, 0.7976, 0.6238], ["O", 0.043, 0.315, 0.9476], ["O", 0.6887, 0.8903, 0.6461], ["N", 0.3675, 0.6638, 0.5126], ["O", 0.3501, 0.3894, 0.4669], ["O", 0.7061, 0.6773, 0.4837], ["O", 0.0966, 0.6396, 0.6642], ["Sc", 0.4845, 0.0774, 0.5358], ["Mg", 0.9395, 0.532, 0.661], ["Sc", 0.7416, 0.5147, 0.7524], ["O", 0.1406, 0.8838, 0.9144], ["O", 0.1742, 0.2188, 0.4951], ["O", 0.3517, 0.2388, 0.6405], ["O", 0.3182, 0.0943, 0.9014], ["N", 0.6224, 0.1132, 0.4803], ["N", 0.3283, 0.7931, 0.6109], ["Mg", 0.31, 0.0725, 0.7673], ["O", 0.5176, 0.8994, 0.8984], ["Sc", 0.7851, 0.8079, 0.694], ["O", 0.6515, 0.4215, 0.7987], ["Sc", 0.2967, 0.8256, 0.5442], ["Sc", 0.1548, 0.1845, 0.9127], ["Sc", 0.3328, 0.9147, 0.9104], ["Sc", 0.294, 0.6891, 0.7988], ["Sc", 0.191, 0.5362, 0.7106], ["O", 0.151, 0.1084, 0.9759], ["O", 0.3125, 0.6882, 0.7299], ["O", 0.9154, 0.8602, 0.9689], ["Sc", 0.6428, 0.3318, 0.5203], ["Sc", 0.1193, 0.7391, 0.8749], ["O", 0.6835, 0.3868, 0.6325], ["O", 0.6743, 0.6863, 0.7323], ["O", 0.9117, 0.8688, 0.7471], ["O", 0.6939, 0.184, 0.7434], ["Mg", 0.5001, 0.5029, 0.8234], ["O", 0.4346, 0.33, 0.8254], ["O", 0.1745, 0.8991, 0.5014], ["N", 0.9517, 0.1951, 0.5572], ["O", 0.5927, 0.1756, 0.6606], ["Sc", 0.8121, 0.0939, 0.5237], ["O", 0.1421, 0.143, 0.6114]]}, "definitions": "The barrier for holes is the channel's valence edge less the insulator's, and that for electrons is the insulator's conduction edge less the channel's. By our own rule, the glass's valence edge passes over one filled level for every 20 anions, which in oxides usually puts it 0.2 to 0.7 eV under the highest, and with nitrogen can put it further. Its conduction edge passes over up to as many empty levels that are spread over fewer than ten atoms.", "run_times": ["r²SCAN and HSE06 on the channel's crystal in our DFT code (8 atoms): 15 s on 16 vCPUs (AMD EPYC).", "melt, quench and vibrations of the glass with PET-MAD, 6 runs (114 atoms): 1,962 to 2,820 s each on 4 vCPUs (AMD EPYC).", "r²SCAN relaxation of the glass in our DFT code, 6 runs (114 atoms): 216 to 716 s each on 16 vCPUs (Intel Xeon).", "levels of the glass in our DFT code, once with HSE06 and twice with dielectric-dependent PBE0, 6 runs (114 atoms): 264 to 464 s each on 16 vCPUs (AMD EPYC).", "melt and quench of the insulator on the channel with PET-MAD, 10 runs (226 atoms): 591 to 1,302 s each on 16 vCPUs (AMD EPYC, Intel Xeon).", "r²SCAN relaxation of the stack in our DFT code, 10 runs (226 atoms): 147 to 537 s each on 16 vCPUs (Intel Xeon)."]}